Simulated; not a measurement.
{"formula": "ZnInGaTe4", "space_group": "I-4", "property": "refractive index and optical absorption", "method": {"name": "r²SCAN with spin–orbit coupling, by independent particles, with the shift that would give HSE06's gap without the coupling, and without excitons, local fields or phonons", "program": "dft", "known_error": "In our tests it missed 15 measured gaps of compounds of Tl, Pb or Bi by 0.4 eV on average, mostly too low, and eight refractive indices were 4% too high."}, "notes": ["Each transition is smeared by 0.1 eV, which limits how well an onset is placed.", "The onsets share the error of HSE06's gap. In our tests on 150 semiconductors to which it gave 1 to 4 eV, HSE06 missed the measured gap by 0.3 eV on average, and was up to about 1 eV too narrow in ionic ones.", "The remaining notes are on the crystal's structure and ground state.", "The gap in r²SCAN+rVV10 is typically 20 to 30% too narrow, by our tests.", "With spin–orbit coupling a gap in r²SCAN+rVV10 is usually too narrow, so it needn't be nearer the real one than the gap without."], "caution": "Some of these results are doubtful; see the notes after them.", "values": {"refractive_index_at_long_wavelengths": 2.98, "electronic_permittivity": 8.89, "refractive_index_at_589_nm": 3.59, "refractive_index_at_589_nm_by_polarisation": {"across c": 3.63, "along c": 3.5}, "birefringence_at_long_wavelengths": 0.063, "birefringence_at_589_nm": 0.13, "abbe_number": null, "onset_of_direct_absorption_at_1_per_μm_eV": 1.7, "onset_above_band_gap_eV": 0.13, "onset_of_direct_absorption_at_10_per_μm_eV": 2.37, "direct_absorption_at_589_nm_per_μm": 3.7, "efficiency_of_an_ideal_solar_cell_0.5_μm_thick_by_direct_absorption_percent": 26.6}, "structure": {"cell": {"a": 6.017, "c": 12.229}, "sites": [["Zn", "2a", 0, 0, 0], ["In", "2c", 0, 0.5, 0.25], ["Ga", "2b", 0, 0, 0.5], ["Te", "8g", 0.2199, 0.2763, 0.6276]], "relaxed_in": "r²SCAN+rVV10", "starting_structure": "a calculated one, made by putting other elements into a structure from the Materials Project or the Crystallography Open Database and relaxing it with the learned potential PET-OMat"}, "ground_state": {"method": "r²SCAN+rVV10", "program": "dft", "energy_above_hull_meV_per_atom": 3, "magnetic_order": "none"}, "notes_on_the_results": {"notes": ["Every transition is moved up by 0.37 eV, which without the coupling would make the least direct gap 1.84 eV, as in HSE06. The coupling narrows r²SCAN's least direct gap by 0.27 eV, to 1.20 eV, which the shift makes 1.57 eV. It narrows r²SCAN's band gap by 0.27 eV, and the same change turns the 1.84 eV in HSE06 into 1.57 eV.", "The polarisations' onsets lie close together: their spread, from where one reaches 1 per μm to where all do, is 0.03 eV.", "Up to 9 eV, the mean ε₂, smoothed, has a peak of 14 at 4.6 eV.", "Light of 589 nm lies above the direct gap, so the index there is the real part of a complex one, which we haven't tested and which can change fast with the wavelength. The mean index rises by 0.5064 from 656 to 486 nm, for an Abbe number of 5.1, which doesn't count, since the crystal absorbs at or near those wavelengths.", "Sunlight (AM1.5G) offers 26.6 mA/cm² above the band gap of 1.57 eV, of which a film 500 nm thick on a mirror, with no reflection at its front, absorbs 22.8. With only the radiative loss of a perfect absorber with that gap, a film's efficiency would be 26.6%.", "Without the coupling, by the same functional and shift, absorption would reach 1 per μm at 1.92 eV, which is 0.08 eV above its band gap of 1.84 eV; at 589 nm the absorption would be 2.2 per μm and the index 3.56; a film's efficiency would be 23.1%."]}, "run_times": {"this_property": ["r²SCAN single point, 2 runs (7 atoms): 8 s (4×4×4 k-mesh) and 14 s (200 k-points) on 4 vCPUs (AMD EPYC).", "r²SCAN single point with band energies, 2 runs (7 atoms, 4×4×4 k-mesh): 15 s (bands at 37 k-points) and 20 s (bands at 62 k-points) on 4 vCPUs (AMD EPYC).", "HSE06 single point with band energies (7 atoms, 75 k-points, bands at 4 k-points): 27 s on 16 vCPUs (AMD EPYC).", "r²SCAN+SOC single point with band energies (7 atoms, 4×4×4 k-mesh, with a search for the band edges over many further k-points): 14 s on 16 vCPUs (AMD EPYC).", "r²SCAN+SOC single point with independent-particle optics (7 atoms, 75 k-points, 4,800-point k-mesh for the optics, 78 empty bands): 20 min on 32 vCPUs (AMD EPYC).", "r²SCAN single point with independent-particle optics (7 atoms, 75 k-points, 4,800-point k-mesh for the optics, 39 empty bands): 3.8 min on 16 vCPUs (AMD EPYC).", "r²SCAN single point with independent-particle optics (7 atoms, 75 k-points, 39 empty bands): 2.1 min on 4 vCPUs (AMD EPYC).", "Together these used 12 vCPU-hours."]}}